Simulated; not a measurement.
{"formula": "CuF2", "space_group": "Pbca", "property": "altermagnetism and spin splitting", "method": {"name": "r²SCAN+U (U = 3 eV on Cu)", "program": "dft", "known_error": "Its classing of a given order agreed with a second analysis for all 137 antiferromagnets in our tests, and r²SCAN overstated the largest splitting by 40% in the one metal that we set against photoemission (Yang et al., arXiv:2405.12575)."}, "notes": ["These values belong to the calculated collinear order, which may well not be the real one, and another order would have others.", "The remaining notes are on the crystal's structure and ground state.", "In our tests on five chlorides and bromides, the gap in r²SCAN with a U was up to 1.5 eV too narrow. We have tested no fluoride, whose gap may be several eV too narrow.", "r²SCAN+U can choose the wrong magnetic order, or give one to a crystal that really has none."], "caution": "Some of these results are doubtful; see the notes after them.", "structure": {"cell": {"a": 4.697, "b": 5.061, "c": 5.469}, "sites": [["Cu", "4a", 0, 0, 0], ["F", "8c", 0.1734, 0.185, 0.3773]], "relaxed_in": "r²SCAN+U (U = 3 eV on Cu)", "starting_structure": "a calculated one from the Alexandria database"}, "values": {"is_altermagnet": true, "largest_spin_moment_within_a_sphere_μB": 0.8, "wave_type": "d", "mean_splitting_in_the_top_1_eV_of_filled_states_eV": 0.07, "mean_splitting_in_the_bottom_1_eV_of_empty_states_eV": 0.01, "largest_splitting_in_those_filled_states_eV": 0.271, "is_clearly_below_other_sorts_of_order": false, "best_other_order_less_best_altermagnet_meV_per_magnetic_atom": 0.4}, "measured": ["Measured on CuF2 (monoclinic distorted rutile, P21/c): ordered moment 0.75 μB (for Cu, neutron powder diffraction).", "Measured on CuF2 (P21/c): ordered moment 0.75 μB (for Cu, at 1.9 K, by neutron diffraction, on a powder)."], "ground_state": {"method": "r²SCAN+U", "program": "dft", "energy_above_hull_meV_per_atom": 15, "magnetic_order": "antiferromagnetic"}, "notes_on_the_results": {"notes": ["In the calculated order, spins are opposed in all of the Cu–Cu pairs at 3.45 Å and in all at 3.60 Å. The real crystal's pattern can be another.", "It is an altermagnet, of d-wave type. No translation or inversion takes one spin's atoms to the other's, but a twofold screw rotation does. So the two spins' bands are split, with a sign that changes across two surfaces through Γ. Of the orders that were searched, the best that isn't an altermagnet lies within 0.5 meV per Cu of it, which is too close to rank. That compares the best order of each sort on the structure and k-points of the search's rougher runs, and so leaves out what each gains by relaxing. An order that alternates from cell to cell is no altermagnet. For each of the 7 distinct ways to double the cell, the one that is most like this order was also run, with no atom moved from this order's own relaxed structure. The lowest of those, which alternates across the (001) planes, lies within 0.5 meV per Cu of it, which is too close to rank. The energy that is given for the best other order counts the lowest of the doubled cells too.", "The splittings leave out spin–orbit coupling, and are between each band and the same band of the other spin at its k-point. A mean splitting is over a mesh of 1,009 k-points that is skewed to keep off the planes where symmetry allows no splitting. The largest splitting found in the top 1 eV of the filled states is 0.27 eV, between −0.91 and −0.64 eV from the valence top, at a point near k = (0.29, 0.01, 0.32). Bands are paired in order of energy, which understates a splitting where they cross. Here k is in the reciprocal axes of the conventional cell.", "The remaining notes are on the crystal's structure and ground state.", "The crystal lies 15 meV per atom above another structure of this formula, a measured one (COD 1533167) in space group P2_1/c."]}, "run_times": {"this_property": ["r²SCAN+U single point with band energies, 2 runs (12 atoms, 300 k-points, bands at 252 k-points, spin-polarised): 19 to 24 s each on 16 vCPUs (AMD EPYC).", "r²SCAN+U single point, 8 runs (spin-polarised): from 9 s (12 atoms, 192 k-points) to 26 s (24 atoms, 96 k-points) on 16 vCPUs (AMD EPYC), summing to 2.5 min.", "Together these used 51 vCPU-minutes."]}}